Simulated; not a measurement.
{"formula": "NiPt", "space_group": "Pmma", "property": "band gap", "method": {"name": "HSE06, without phonons or spin–orbit coupling", "program": "dft", "known_error": "In our tests HSE06 closed several narrow gaps, of up to 0.3 eV, and an optical one of 0.75 eV. A zero can also be false where the real crystal has a lower symmetry."}, "notes": ["The remaining notes are on the crystal's structure and ground state.", "r²SCAN can give a metal moments that are too large, or that the real one lacks, and can choose the wrong order."], "caution": "The crystal's structure or ground state is in some doubt; see the notes after the results.", "values": {"band_gap_eV": 0.0}, "measured": ["Measured on Pt0.5Ni0.5 (alloy, disordered fcc, Fm-3m): band gap 0 eV (a metal, no gap)."], "structure": {"cell": {"a": 4.314, "b": 2.732, "c": 4.468}, "sites": [["Ni", "2e", 0.25, 0, 0.188], ["Pt", "2f", 0.25, 0.5, 0.6941]], "relaxed_in": "r²SCAN", "starting_structure": "a calculated one from the Alexandria database"}, "ground_state": {"method": "r²SCAN", "program": "dft", "energy_above_hull_meV_per_atom": 38, "band_gap_eV": 0.0, "band_gap_with_spin_orbit_eV": 0.0, "magnetic_order": "ferromagnetic"}, "notes_on_the_results": {"notes": ["Neither spin has a gap at the Fermi level in HSE06.", "The remaining notes are on the crystal's structure and ground state.", "The crystal lies 38 meV per atom above another structure of this formula, one from the Materials Project in space group P4/mmm."]}, "run_times": {"this_property": ["HSE06 single point with band energies (4 atoms, 350 k-points, bands at 16 k-points, spin-polarised): 10 min on 16 vCPUs (AMD EPYC).", "HSE06 single point (4 atoms, 350 k-points, spin-polarised): 80 s on 16 vCPUs (AMD EPYC).", "Together these used 3.1 vCPU-hours."]}}